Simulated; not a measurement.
{"material": "amorphous Zn₆₁In₁₇Ga₁₃Mg₉ oxide", "family": "amorphous oxide semiconductors", "design": {"base": "Zn", "second": "Ga", "second_percent": 13, "third": "Mg", "third_percent": 9, "fourth": "In", "fourth_percent": 17}, "nominal_atomic_percent": {"Ga": 6.05, "In": 7.91, "Mg": 4.19, "O": 53.49, "Zn": 28.37}, "method": "One cell of this glass, which learned potentials quenched from the melt and DFT then relaxed. One cell's values scatter about the glass's. Springs kept the hot anions from pairing. So fast a quench leaves more disorder than a real glass has, and the composition may really crystallise or unmix. VASP then calculated the cells in r²SCAN+rVV10 at one k-point, without spin. A cell counts as relaxed if no force is over 0.15 eV/Å. A learned potential proposes how the ions follow a strain or a field, and directions in which it slides are pinned. That can leave one cell's modulus a fifth too high. The moduli are Voigt's averages, an upper bound. Neighbours are counted within 1.32 times the cation's usual distance to its three nearest anions, and their means are over the cations. The mean bond length averages each kind of bond's median. The formation energy is from the elements' crystals and molecules, whose runs had their own cutoff and k-meshes, with no correction. The electrons' responses are plain r²SCAN's. ε∞ is from our DFT code, by perturbation theory on a 3×3×3 mesh, with the cells as VASP had relaxed them. The ions' part of κ is VASP's, with Born charges from a finite field at one k-point. The spectrum is VASP's, of independent electrons on a 3×3×3 mesh, with the empty bands raised by HSE06's shift. Tauc's line is fitted where α is 30,000 to 200,000 per cm, and no gap is given where it ends well below the cells' lowest transitions. The index is at 633 nm, from our DFT code's ε∞, with that spectrum's dispersion.", "check_against_measurements": {"summary": "Against measurements on dense films and bulk glasses of oxides and oxynitrides, this method's mean error, and its root-mean-square error in a change, were: density 1% low and 5% (45 cases); Young's modulus 18% low and 21% (29 cases); index 1% high and 3% (34 cases); dielectric constant κ 3% low and 37% (76 cases); Tauc gap 13% low and 23% (31 cases, and 1 with no value). Over amorphous materials of all sorts, they were 1% high and 2% for 50 bond lengths, and 1% high and 13% for 53 coordination numbers. No formation energy or thermal conductivity was compared. Those cases had ε∞ from VASP's finite field at one k-point, so the index and κ with our DFT code's ε∞ haven't been compared with measurements.", "properties": {"density": {"bar": "met", "least_change_taken_as_resolved": "12%"}, "Young's modulus": {"bar": "missed, with an error in a change of 21% (23% among films), against a bar of 11% and 64% for predicting no change", "least_change_taken_as_resolved": "26%"}, "refractive index": {"bar": "missed, with an error in a change of 4.1% among films, against a bar of 3.5% and 19% for predicting no change", "least_change_taken_as_resolved": "7%"}, "dielectric constant κ": {"bar": "missed, with an error in a change of 37% (45% among films), against a bar of 15% and 90% for predicting no change", "least_change_taken_as_resolved": "57%"}, "mean bond length": {"bar": "missed, with an error in a change of 2.7% among films, against a bar of 2% and 22% for predicting no change", "least_change_taken_as_resolved": "4%"}, "mean coordination number": {"bar": "missed, with an error in a change of 13% (15% among films), against a bar of 10% and 69% for predicting no change", "least_change_taken_as_resolved": "17%"}}}, "atoms_in_the_cell": {"Ga": 6, "In": 8, "Mg": 4, "O": 53, "Zn": 28}, "density_g_per_cm3": 5.655, "youngs_modulus_gpa": 102.618, "mean_coordination": 4.5, "mean_bond_length_angstrom": 2.019, "formation_energy_ev_per_atom": -1.757, "static_dielectric_constant": 12.624, "refractive_index": 2.111, "bulk_modulus_gpa": 113.694, "shear_modulus_gpa": 38.019, "electronic_dielectric_constant": 4.183, "hse06_gap_between_levels_at_gamma_ev": 2.41, "failures": [], "structure_from_the_learned_potential": {"cubic_cell_side_angstrom": 10.655, "positions_angstrom": {"Ga": [[3.669, 2.439, 6.798], [3.436, 3.927, 3.645], [4.405, 9.158, 1.405], [5.959, 6.349, 10.234], [8.287, 5.22, 1.713], [9.66, 9.976, 2.51]], "In": [[2.961, 5.182, 8.81], [9.527, 1.954, 7.399], [6.653, 1.959, 2.285], [9.63, 1.079, 10.599], [7.523, 6.449, 5.121], [8.648, 9.138, 6.162], [3.391, 9.755, 6.123], [10.511, 7.393, 0.277]], "Mg": [[4.8, 4.255, 1.289], [2.094, 8.394, 3.161], [0.695, 4.799, 2.046], [7.203, 7.991, 2.072]], "O": [[3.106, 8.053, 4.872], [2.795, 4.479, 1.872], [9.76, 3.854, 6.534], [2.394, 3.328, 5.812], [9.821, 5.441, 0.652], [5.268, 2.066, 6.019], [3.897, 7.505, 2.112], [5.235, 3.545, 3.083], [1.59, 6.05, 7.121], [9.759, 7.289, 8.834], [2.624, 2.311, 3.205], [8.287, 9.878, 4.181], [1.33, 3.738, 8.756], [3.521, 9.28, 10.464], [8.543, 0.877, 1.961], [0.265, 0.298, 1.452], [3.008, 9.985, 2.312], [5.75, 0.498, 8.995], [3.88, 5.4, 4.575], [8.641, 10.116, 9.752], [0.998, 6.814, 2.293], [6.177, 9.36, 1.186], [0.295, 9.187, 3.687], [2.354, 0.394, 4.994], [4.429, 6.169, 7.516], [0.334, 3.006, 0.853], [0.856, 9.056, 10.146], [0.076, 3.603, 3.535], [8.062, 3.449, 1.414], [6.808, 4.744, 5.96], [8.071, 0.527, 6.725], [3.491, 8.693, 7.877], [5.768, 2.775, 0.416], [5.489, 9.679, 6.155], [3.085, 0.918, 7.696], [9.516, 7.206, 5.427], [10.645, 9.2, 6.884], [1.806, 6.436, 10.111], [8.691, 5.65, 3.457], [10.358, 1.278, 5.427], [5.537, 0.537, 3.334], [6.379, 7.749, 3.882], [6.333, 7.897, 9.348], [4.373, 5.513, 10.496], [7.268, 7.688, 6.852], [2.894, 1.491, 10.532], [9.145, 8.272, 1.829], [6.793, 6.204, 1.244], [7.828, 2.674, 4.092], [8.934, 2.77, 9.366], [4.292, 3.471, 8.293], [6.967, 5.178, 9.127], [0.124, 0.909, 8.734]], "Zn": [[10.426, 4.046, 9.936], [10.22, 9.563, 8.764], [3.65, 0.707, 3.528], [1.188, 2.25, 4.61], [4.584, 7.028, 3.84], [3.107, 6.441, 6.023], [7.97, 6.871, 8.522], [2.36, 8.121, 9.313], [5.761, 4.731, 7.553], [6.253, 9.72, 4.316], [8.494, 1.066, 4.78], [7.344, 3.492, 10.139], [1.787, 1.809, 8.939], [2.118, 2.47, 1.331], [6.159, 0.672, 7.074], [10.119, 7.3, 3.525], [9.207, 4.026, 4.698], [2.828, 6.328, 1.097], [4.009, 10.316, 8.955], [0.938, 4.239, 6.814], [9.672, 2.51, 2.318], [0.041, 7.161, 7.065], [0.61, 10.206, 5.3], [6.119, 3.347, 4.851], [6.815, 9.772, 10.04], [1.926, 10.352, 0.647], [4.659, 2.047, 9.705], [5.376, 7.968, 7.537]]}}, "structure_relaxed_by_dft": {"cubic_cell_side_angstrom": 10.649, "positions_angstrom": {"Ga": [[3.669, 2.439, 6.785], [3.413, 3.92, 3.674], [4.414, 9.152, 1.406], [5.937, 6.345, 10.227], [8.276, 5.22, 1.705], [9.659, 9.964, 2.514]], "In": [[2.95, 5.183, 8.8], [9.528, 1.952, 7.402], [6.645, 1.948, 2.27], [9.638, 1.095, 10.602], [7.529, 6.453, 5.122], [8.658, 9.131, 6.165], [3.397, 9.76, 6.12], [10.508, 7.391, 0.285]], "Mg": [[4.751, 4.224, 1.289], [2.105, 8.378, 3.152], [0.69, 4.795, 2.039], [7.209, 7.999, 2.064]], "O": [[3.113, 8.072, 4.861], [2.768, 4.471, 1.877], [9.747, 3.856, 6.54], [2.415, 3.342, 5.762], [9.823, 5.435, 0.649], [5.287, 2.074, 6.031], [3.893, 7.497, 2.112], [5.215, 3.532, 3.078], [1.601, 6.043, 7.117], [9.751, 7.3, 8.843], [2.606, 2.298, 3.195], [8.297, 9.86, 4.181], [1.325, 3.735, 8.739], [3.538, 9.254, 10.45], [8.534, 0.874, 1.955], [0.272, 0.293, 1.459], [3.006, 9.976, 2.312], [5.742, 0.507, 8.999], [3.87, 5.418, 4.574], [8.64, 10.134, 9.75], [0.999, 6.81, 2.287], [6.192, 9.388, 1.205], [0.313, 9.17, 3.686], [2.358, 0.417, 5.008], [4.434, 6.173, 7.529], [0.297, 2.985, 0.844], [0.863, 9.05, 10.151], [0.082, 3.611, 3.536], [8.044, 3.444, 1.409], [6.802, 4.744, 5.941], [8.082, 0.524, 6.723], [3.471, 8.685, 7.857], [5.749, 2.769, 0.418], [5.491, 9.675, 6.158], [3.087, 0.912, 7.689], [9.526, 7.186, 5.437], [0.001, 9.192, 6.886], [1.788, 6.424, 10.101], [8.682, 5.648, 3.459], [10.352, 1.272, 5.432], [5.531, 0.543, 3.34], [6.392, 7.746, 3.872], [6.322, 7.905, 9.345], [4.35, 5.494, 10.496], [7.279, 7.683, 6.852], [2.885, 1.474, 10.54], [9.146, 8.254, 1.821], [6.799, 6.232, 1.235], [7.832, 2.667, 4.071], [8.923, 2.769, 9.346], [4.27, 3.476, 8.287], [6.957, 5.176, 9.117], [0.13, 0.913, 8.733]], "Zn": [[10.41, 4.055, 9.919], [10.219, 9.56, 8.769], [3.644, 0.708, 3.517], [1.18, 2.226, 4.594], [4.601, 7.02, 3.831], [3.118, 6.471, 6.023], [7.963, 6.865, 8.528], [2.357, 8.112, 9.302], [5.753, 4.719, 7.537], [6.252, 9.72, 4.313], [8.495, 1.063, 4.77], [7.333, 3.489, 10.128], [1.792, 1.81, 8.939], [2.082, 2.459, 1.335], [6.177, 0.676, 7.085], [10.124, 7.285, 3.537], [9.2, 4.033, 4.701], [2.822, 6.319, 1.091], [4.011, 10.295, 8.945], [0.942, 4.237, 6.783], [9.644, 2.513, 2.347], [0.05, 7.152, 7.082], [0.623, 10.188, 5.297], [6.122, 3.341, 4.833], [6.816, 9.773, 10.039], [1.934, 10.342, 0.642], [4.641, 2.051, 9.696], [5.383, 7.974, 7.53]]}}, "run_times": ["r²SCAN response to a field in our DFT code, 4 runs (99 to 101 atoms): 27 to 29 s each on one H100."]}